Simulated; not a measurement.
{"formula": "NiZn5", "space_group": "P-62m", "property": "relaxed structure and formation energy", "method": {"name": "r²SCAN", "program": "dft", "known_error": "On alloys and other crystals with few anions or none in our tests, it missed measured formation enthalpies by 0.05 eV per atom and volumes by 1.5% on average. Its competing phases and elements may have used one too. Put on one zero, their energies agreed within 0.13 meV per atom in nine of ten, but about one magnetic run in fifty ended in another state."}, "notes": ["A learned potential took the relaxation's first steps, and DFT finished it. No distortion of lower symmetry was looked for, except any that an order of spins or orbitals brings, so the crystal may be unstable against one.", "The hull is built from a list of measured and predicted phases of these elements, in the same method. Most of those were relaxed by a learned potential and then loosely by DFT, which in a few left the potential's cell as it was.", "In our tests the cohesive energies of 22 transition metals missed by 0.4 eV per atom on average, and a compound carries its elements' errors in proportion.", "The states at the Fermi level are averaged over about 0.1 eV.", "A label such as Zn1 counts that element's sites, in the structure's order.", "The formation energy is relative to ferromagnetic fcc Ni and hcp Zn.", "Our list of phases has no other structure of this formula, so none was compared."], "structure": {"cell": {"a": 4.636, "c": 4.199}, "sites": [["Ni", "1a", 0, 0, 0], ["Zn", "2c", "1/3", "2/3", 0], ["Zn", "3g", 0.322, 0, 0.5]], "relaxed_in": "r²SCAN", "before_relaxation": {"source": "a calculated one from the Alexandria database", "space_group": "P-62m", "cell": {"a": 4.708, "c": 4.28}, "sites": [["Ni", "1a", 0, 0, 0], ["Zn", "2c", "1/3", "2/3", 0], ["Zn", "3g", 0.3226, 0, 0.5]]}}, "values": {"formation_energy_eV_per_atom": -0.116, "energy_above_hull_meV_per_atom": 58, "cohesive_energy_eV_per_atom": 2.12, "band_gap_eV": 0.0, "states_at_fermi_level_per_eV_per_atom": 0.3, "unenhanced_sommerfeld_coefficient_mJ_per_K2_per_mol_of_atoms": 0.72, "density_g_per_cm3": 8.19, "volume_Å3_per_atom": 13.03, "magnetic_order": "none", "dimensions_of_bonding": 3, "is_polar": false, "nearest_neighbours_Å": {"Ni–Zn": 2.58, "Zn–Zn": 2.59}, "neighbours": {"Ni": "12 Zn (6 at 2.58 and 6 at 2.68 Å) [anticuboctahedron]", "Zn1": "9 Zn (6 at 2.62 and 3 at 2.68 Å) and 3 Ni at 2.68 Å [anticuboctahedron]", "Zn2": "2 Ni at 2.58 Å and 10 Zn (2 at 2.59, 4 at 2.62 and 4 at 2.72 Å) [anticuboctahedron]"}, "lowest_mixture_of_other_formulas": [{"formula": "Ni2Zn11", "space_group": "I-43m", "share_of_atoms": 0.836, "formation_energy_eV_per_atom": -0.168, "structure_is_from": "the Materials Project"}, {"formula": "Ni16Zn53", "space_group": "Cmce", "share_of_atoms": 0.164, "formation_energy_eV_per_atom": -0.201, "structure_is_from": "the Materials Project"}], "energy_above_that_mixture_meV_per_atom": 58}, "notes_on_the_results": {"notes": ["The relaxed crystal is itself among the listed phases, one from Alexandria.", "No lower state came from starting with parallel or opposed spins."]}, "run_times": {"relaxation_and_ground_state": ["The learned potential PET-OMat, first guess at the structure, which DFT may not use (6 atoms): 8 s on 4 vCPUs (AMD EPYC).", "r²SCAN single point, 9 runs: from 9 s (6 atoms, 576 k-points, light settings) to 19 s (12 atoms, 320 k-points, spin-polarised, light settings) on 4 vCPUs (AMD EPYC), summing to 1.9 min.", "r²SCAN single point, 2 runs (12 atoms, spin-polarised, light settings): 12 s (288 k-points) and 15 s (384 k-points) on 16 vCPUs (AMD EPYC).", "r²SCAN relaxation (6 atoms, 576 k-points, 5 steps): 16 s on 4 vCPUs (AMD EPYC).", "r²SCAN single point with band energies (6 atoms, 810 k-points, bands at 224 k-points): 16 s on 4 vCPUs (AMD EPYC).", "Together these used 18 vCPU-minutes."]}}